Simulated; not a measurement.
{"material": "CoZn₁₃ on α-Ga₂O₃(0001)", "family": "contacts to zinc oxide and gallium oxide", "design": {"semiconductor": "alpha-Ga2O3", "face": "(0001)", "contact": "CoZn13"}, "name": "CoZn₁₃ on α-Ga₂O₃(0001)", "semiconductor": "alpha-Ga2O3", "semiconductor_face": "(0001)", "contact": "CoZn13", "contact_structure": "relaxed from COD 2310277", "contact_space_group": "C2/m", "spin": "none, so any magnetic order is left out", "terminating_element": null, "segregated_element": null, "method": "Periodic cells of alternating semiconductor and contact, each with two interfaces and its own orientation of the contact, which takes the strain. The learned potential PET-MAD chose each cell's endings and arrangement. Our DFT code then relaxed all but the semiconductor's middle in r²SCAN (PAW, 480 eV). A barrier joins r²SCAN's Fermi level to the bulk's HSE06 band edges through the electrostatic potential in that middle, with spin–orbit coupling in the valence edge. It and the interface energy are means of the cell's two interfaces. The interface energy is against the bulk semiconductor and the strained contact, whose strain energy is the learned potential's, at the chemical potentials given, which are in the middle of any range that is left free, and against the pure element for any added atoms. That with no reservoir has each cell at the potentials that favour it least, of those that the two crystals allow. A relaxation has settled once its forces are under 0.12 eV/Å and the next step promises under 0.03 eV, or once they are under 0.35 eV/Å and two steps have gained under 0.03 eV.", "check_against_measurements": {"summary": "This method failed its comparison with measurements on such contacts. Against published electron barriers of 28 contacts on ZnO and β-Ga₂O₃, it was 0.57 eV off (root mean square), and 0.28 eV too low on average. The difference between two contacts was 0.75 eV off, which is worse than the 0.25 eV of predicting none, as it makes barriers vary with the metal far more than measured ones do. Compounds and interface energies are unchecked. That comparison came before the search was made to favour stoichiometric faces, and a rerun of most of its cases was still worse than predicting none. The calculated gaps of ZnO and β-Ga₂O₃ are only 2.50 and 4.19 eV, against a measured 3.35 (as quoted in Allen's thesis, University of Canterbury, 2008) and 4.88 (as quoted by Mock et al., Physical Review B 96, 245205, 2017), so hole barriers are probably too low. So these values are this method's, and aren't known to be a real contact's.", "properties": {}}, "notes": ["every interface is clean and at 0 K; the search lets the outer 3 to 4 Å of each crystal mix, which for a reactive metal can take up most or all of the contact, as that may be only 11 Å thick", "the search is short and can miss the lowest arrangement, and the barriers have no image lowering or band bending", "the k-mesh is shifted to leave out the zone's centre, so states at a band's very edge aren't sampled; a negative barrier means that the Fermi level lies in the band, and its size is rough", "VASP supplied the band edges' small steps from the k-mesh to the true extrema, and the spin–orbit shift", "in choosing the cells, any more or less O than a stoichiometric face has was priced at whichever end of the semiconductor's range of chemical potentials favours it least"], "electron_barrier_eV": 1.06, "hole_barrier_eV": 3.56, "hse06_band_gap_eV": 4.62, "interface_energy_J_per_m2": 1.03, "interface_energy_with_no_reservoir_J_per_m2": 1.07, "values_are": "means over the cells", "cells_without_a_result": 0, "barrier_standard_error_eV": 0.25, "barrier_standard_error_is": "from the difference between a cell's two interfaces", "chemical_potentials_against_the_elements_eV": {"Ga": -2.59, "O": -1.72, "Co": -0.35, "Zn": -0.03}, "cells": [{"contact_face": "(110)", "contact_strains_percent": [2.6, -1.5], "area_angstrom2": 64.5, "formula": "Co6Ga66O99Zn66", "electron_barrier_eV": 0.92, "hole_barrier_eV": 3.7, "interface_energy_J_per_m2": 1.05, "rough_electron_barriers_at_the_semiconductors_upper_and_lower_faces_from_the_field_in_its_middle_eV": [1.4, 0.44], "k_mesh": [6, 2, 1], "largest_force_eV_per_angstrom": 0.104, "relaxation_settled": true, "thickest_mixed_layer_angstrom": 0.0, "contact_atoms": 72, "contact_atoms_over_3.6_angstrom_from_the_semiconductors": 49, "structure_from_the_learned_potential": {"lattice_angstrom": [[4.984, 0.0, 0.0], [-2.492, 12.95, 0.0], [2.445, -5.43, 40.977]], "species": ["Zn", "Zn", "Zn", "Zn", "Zn", "Zn", "Zn", "Zn", "Co", "Co", "Zn", "Zn", "Zn", "Zn", "Zn", "Zn", "Ga", "Ga", "Ga", "O", "O", "O", "O", "O", "O", "O", "O", "O", "Ga", "Ga", "Ga", "Ga", "Ga", "Ga", "O", "O", "O", "O", "O", "O", "O", "O", "O", "Ga", "Ga", "Ga", "Ga", "Ga", "Ga", "O", "O", "O", "O", "O", "O", "O", "O", "O", "Ga", "Ga", "Ga", "Ga", "Ga", "Ga", "O", "O", "O", "O", "O", "O", "O", "O", "O", "Ga", "Ga", "Ga", "Ga", "Ga", "Ga", "O", "O", "O", "O", "O", "O", "O", "O", "O", "Ga", "Ga", "Ga", "Ga", "Ga", "Ga", "O", "O", "O", "O", "O", "O", "O", "O", "O", "Ga", "Ga", "Ga", "Ga", "Ga", "Ga", "O", "O", "O", "O", "O", "O", "O", "O", "O", "Ga", "Ga", "Ga", "Ga", "Ga", "Ga", "O", "O", "O", "O", "O", "O", "O", "O", "O", "Ga", "Ga", "Ga", "Ga", "Ga", "Ga", "O", "O", "O", "O", "O", "O", "O", "O", "O", "Ga", "Ga", "Ga", "Ga", "Ga", "Ga", "O", "O", "O", "O", "O", "O", "O", "O", "O", "Ga", "Ga", "Ga", "Ga", "Ga", "Ga", "O", "O", "O", "O", "O", "O", "O", "O", "O", "Ga", "Ga", "Ga", "Zn", "Zn", "Zn", "Zn", "Zn", "Zn", "Zn", "Zn", "Zn", "Co", "Zn", "Co", "Zn", "Zn", "Zn", "Zn", "Zn", "Zn", "Zn", "Zn", "Zn", "Zn", "Zn", "Zn", "Zn", "Zn", "Zn", "Zn", "Zn", "Zn", "Zn", "Zn", "Zn", "Zn", "Zn", "Zn", "Co", "Co", "Zn", "Zn", "Zn", "Zn", "Zn", "Zn", "Zn", "Zn", "Zn", "Zn", "Zn", "Zn", "Zn", "Zn", "Zn", "Zn", "Zn", "Zn"], "cartesian_positions_angstrom": [[2.749, 1.19, -15.79], [0.45, 5.267, -15.489], [1.583, 7.722, -15.524], [-0.747, 11.59, -15.476], [4.095, 3.255, -14.736], [1.639, 11.861, -14.476], [-0.666, 7.428, -14.449], [2.747, 5.483, -14.498], [1.653, 3.23, -14.493], [0.376, 9.657, -14.372], [0.501, 0.958, -14.412], [2.876, 9.626, -14.182], [2.751, 1.528, -13.155], [-0.072, 11.368, -12.686], [2.449, 7.247, -12.692], [0.182, 2.944, -12.576], [0.012, 8.751, -12.093], [2.436, 4.344, -12.115], [2.536, 12.971, -12.019], [0.914, 7.231, -11.35], [0.67, 13.115, -11.667], [3.242, 8.588, -11.304], [-1.556, 11.511, -11.265], [3.404, 2.857, -11.399], [3.241, 5.859, -11.277], [0.769, 4.261, -11.186], [0.74, 10.271, -11.111], [0.781, 1.559, -11.172], [-0.03, 5.809, -10.409], [2.474, 10.075, -10.363], [2.507, 1.454, -10.307], [2.471, 7.205, -9.862], [-0.041, 11.431, -9.718], [0.032, 2.911, -9.784], [-0.78, 7.078, -9.037], [1.712, 8.754, -9.007], [1.729, 11.438, -9.016], [1.497, 5.785, -9.012], [-1.031, 10.04, -8.958], [-0.777, 4.443, -9.014], [1.764, 0.101, -9.029], [4.022, 1.446, -9.032], [1.758, 2.756, -8.975], [-0.007, 8.603, -8.134], [2.49, 4.351, -8.148], [-2.484, 12.959, -8.134], [0.0, 5.752, -7.559], [2.487, 10.06, -7.518], [2.503, 1.461, -7.496], [0.745, 9.954, -6.765], [-1.516, 8.618, -6.744], [0.751, 7.322, -6.755], [3.248, 5.635, -6.763], [0.983, 4.314, -6.765], [-1.732, 11.646, -6.759], [0.751, 1.316, -6.77], [0.979, 12.954, -6.754], [3.269, 3.02, -6.748], [2.485, 7.189, -5.897], [-0.002, 11.512, -5.895], [0.008, 2.888, -5.892], [2.498, 4.319, -5.302], [-0.008, 8.629, -5.293], [4.982, -0.001, -5.291], [-0.75, 4.192, -4.505], [1.73, 5.884, -4.511], [-0.982, 7.187, -4.502], [1.734, 8.51, -4.51], [-0.763, 10.205, -4.509], [1.513, 11.505, -4.51], [-0.753, 12.827, -4.511], [4.225, 1.569, -4.508], [1.518, 2.872, -4.515], [0.0, 5.755, -3.657], [2.492, 10.072, -3.657], [2.492, 1.439, -3.657], [2.492, 7.194, -3.064], [0.0, 11.511, -3.064], [0.0, 2.878, -3.064], [3.249, 8.761, -2.24], [0.757, 7.066, -2.24], [3.471, 5.755, -2.24], [3.249, 0.128, -2.24], [-1.736, 11.382, -2.24], [0.979, 10.072, -2.24], [0.757, 4.445, -2.24], [3.249, 2.75, -2.24], [0.979, 1.439, -2.24], [0.0, 8.633, -1.417], [0.0, 0.0, -1.417], [2.492, 4.316, -1.417], [0.0, 5.755, -0.823], [2.492, 10.072, -0.823], [2.492, 1.439, -0.823], [1.736, 5.627, 0.0], [-0.757, 7.322, 0.0], [1.513, 8.633, 0.0], [-0.757, 9.944, 0.0], [1.736, 11.639, 0.0], [-0.979, 12.95, 0.0], [4.228, 1.311, 0.0], [1.736, 3.006, 0.0], [4.005, 4.316, 0.0], [2.492, 7.194, 0.823], [0.0, 11.511, 0.823], [0.0, 2.878, 0.823], [0.0, 8.633, 1.417], [2.492, 12.95, 1.417], [2.492, 4.316, 1.417], [0.757, 10.2, 2.24], [3.249, 8.505, 2.24], [0.979, 7.194, 2.24], [0.757, 1.567, 2.24], [0.757, 12.821, 2.24], [-1.513, 11.511, 2.24], [3.249, 5.884, 2.24], [0.757, 4.188, 2.24], [3.471, 2.878, 2.24], [2.492, 10.072, 3.064], [2.492, 1.439, 3.064], [0.0, 5.755, 3.064], [2.492, 7.194, 3.657], [0.0, 11.511, 3.657], [0.0, 2.878, 3.657], [-0.759, 7.064, 4.496], [1.739, 8.76, 4.5], [-0.978, 10.074, 4.493], [1.734, 11.378, 4.495], [1.738, 0.129, 4.492], [4.009, 1.442, 4.493], [1.733, 2.747, 4.489], [-0.752, 4.448, 4.492], [1.514, 5.758, 4.497], [-0.001, 8.635, 5.298], [2.494, 12.948, 5.304], [2.492, 4.313, 5.289], [2.492, 10.08, 5.906], [2.497, 1.436, 5.897], [-0.001, 5.754, 5.899], [3.248, 3.014, 6.719], [-1.724, 11.641, 6.733], [3.486, 0.006, 6.73], [0.751, 7.324, 6.742], [-1.51, 8.64, 6.74], [0.976, 4.31, 6.737], [0.77, 1.309, 6.743], [3.249, 5.628, 6.744], [0.753, 9.946, 6.753], [2.49, 7.204, 7.515], [-0.006, 2.864, 7.522], [0.008, 11.53, 7.537], [2.493, 4.297, 8.122], [0.004, 8.651, 8.145], [0.011, 0.007, 8.157], [1.56, 11.493, 8.967], [4.21, 1.583, 8.967], [1.716, 5.862, 8.976], [-0.746, 4.187, 8.977], [-0.964, 7.188, 8.992], [-0.74, 12.822, 8.982], [1.746, 8.504, 9.009], [-0.784, 10.17, 9.039], [1.577, 2.886, 9.031], [-0.011, 5.741, 9.796], [2.5, 10.079, 9.933], [2.511, 1.409, 9.965], [2.477, 7.157, 10.299], [0.037, 2.868, 10.298], [0.056, 11.544, 10.318], [0.996, 10.132, 11.168], [3.393, 5.724, 11.185], [3.321, 0.084, 11.188], [0.97, 1.503, 11.19], [0.789, 7.064, 11.26], [0.686, 4.433, 11.301], [3.229, 8.616, 11.333], [3.389, 2.766, 11.338], [-1.577, 11.407, 11.344], [0.074, 8.694, 11.779], [2.426, 4.277, 11.892], [0.049, 0.068, 11.929], [-0.189, 5.768, 12.655], [3.733, 2.056, 13.139], [2.655, 8.483, 13.267], [-1.264, 11.039, 13.283], [2.459, 0.171, 14.268], [0.005, 8.911, 14.378], [1.36, 10.966, 14.344], [1.197, 2.439, 14.323], [2.681, 4.467, 14.394], [-0.009, 0.25, 14.377], [1.347, 6.676, 14.507], [-1.166, 6.713, 14.666], [-0.006, 4.681, 15.454], [3.924, 2.205, 15.738], [2.707, 8.618, 15.877], [-1.428, 11.248, 15.812], [1.122, 0.894, 16.58], [-0.043, 7.438, 16.673], [2.831, 5.946, 16.756], [1.368, 12.613, 16.564], [1.912, 3.488, 16.72], [0.728, 10.015, 16.75], [0.759, 5.432, 18.136], [-0.449, 11.934, 18.165], [0.035, 2.871, 18.278], [-1.192, 9.393, 18.324], [2.808, 1.566, 18.309], [1.591, 8.054, 18.383], [-1.138, 6.825, 19.169], [0.061, 0.331, 19.123], [2.823, 4.202, 19.136], [1.556, 10.673, 19.212], [0.038, 4.527, 20.46], [-1.205, 11.009, 20.484], [1.446, 2.262, 20.485], [0.208, 8.725, 20.53], [3.935, 2.255, 20.486], [2.702, 8.725, 20.512], [1.62, 6.436, 20.545], [2.847, -0.016, 20.529], [-1.146, 6.765, 21.826], [0.084, 0.305, 21.806], [2.818, 4.167, 21.863], [1.566, 10.623, 21.864], [0.069, 2.963, 22.66], [-1.189, 9.407, 22.675], [1.643, 8.043, 22.707], [2.871, 1.613, 22.696], [0.868, 5.513, 22.872], [-0.344, 12.019, 22.869], [-0.264, 7.424, 24.236], [0.938, 1.027, 24.185], [3.952, 4.809, 24.409], [2.552, 11.501, 24.239], [1.735, 3.587, 24.422], [0.566, 9.989, 24.312]]}, "structure_relaxed_in_r2scan": {"lattice_angstrom": [[4.984, 0.0, 0.0], [-2.492, 12.95, 0.0], [2.464, -5.339, 40.839]], "species": ["Zn", "Zn", "Zn", "Zn", "Zn", "Zn", "Zn", "Zn", "Co", "Co", "Zn", "Zn", "Zn", "Zn", "Zn", "Zn", "Ga", "Ga", "Ga", "O", "O", "O", "O", "O", "O", "O", "O", "O", "Ga", "Ga", "Ga", "Ga", "Ga", "Ga", "O", "O", "O", "O", "O", "O", "O", "O", "O", "Ga", "Ga", "Ga", "Ga", "Ga", "Ga", "O", "O", "O", "O", "O", "O", "O", "O", "O", "Ga", "Ga", "Ga", "Ga", "Ga", "Ga", "O", "O", "O", "O", "O", "O", "O", "O", "O", "Ga", "Ga", "Ga", "Ga", "Ga", "Ga", "O", "O", "O", "O", "O", "O", "O", "O", "O", "Ga", "Ga", "Ga", "Ga", "Ga", "Ga", "O", "O", "O", "O", "O", "O", "O", "O", "O", "Ga", "Ga", "Ga", "Ga", "Ga", "Ga", "O", "O", "O", "O", "O", "O", "O", "O", "O", "Ga", "Ga", "Ga", "Ga", "Ga", "Ga", "O", "O", "O", "O", "O", "O", "O", "O", "O", "Ga", "Ga", "Ga", "Ga", "Ga", "Ga", "O", "O", "O", "O", "O", "O", "O", "O", "O", "Ga", "Ga", "Ga", "Ga", "Ga", "Ga", "O", "O", "O", "O", "O", "O", "O", "O", "O", "Ga", "Ga", "Ga", "Ga", "Ga", "Ga", "O", "O", "O", "O", "O", "O", "O", "O", "O", "Ga", "Ga", "Ga", "Zn", "Zn", "Zn", "Zn", "Zn", "Zn", "Zn", "Zn", "Zn", "Co", "Zn", "Co", "Zn", "Zn", "Zn", "Zn", "Zn", "Zn", "Zn", "Zn", "Zn", "Zn", "Zn", "Zn", "Zn", "Zn", "Zn", "Zn", "Zn", "Zn", "Zn", "Zn", "Zn", "Zn", "Zn", "Zn", "Co", "Co", "Zn", "Zn", "Zn", "Zn", "Zn", "Zn", "Zn", "Zn", "Zn", "Zn", "Zn", "Zn", "Zn", "Zn", "Zn", "Zn", "Zn", "Zn"], "cartesian_positions_angstrom": [[2.755, 1.273, -15.878], [0.486, 5.298, -15.569], [1.593, 7.762, -15.534], [-0.795, 11.61, -15.409], [4.141, 3.314, -14.668], [1.587, 11.846, -14.473], [-0.679, 7.422, -14.442], [2.74, 5.483, -14.485], [1.686, 3.268, -14.401], [0.365, 9.646, -14.368], [0.513, 0.966, -14.37], [2.859, 9.629, -14.18], [2.842, 1.393, -13.345], [-0.095, 11.317, -12.68], [2.512, 7.208, -12.664], [0.219, 2.878, -12.529], [0.032, 8.711, -12.11], [2.453, 4.262, -12.099], [2.495, 12.961, -11.97], [0.941, 7.197, -11.318], [0.681, 12.95, -11.396], [3.261, 8.543, -11.254], [-1.564, 11.49, -11.244], [3.456, 2.839, -11.261], [3.244, 5.81, -11.237], [0.782, 4.228, -11.13], [0.752, 10.209, -11.102], [0.773, 1.527, -11.1], [-0.02, 5.785, -10.405], [2.483, 10.052, -10.359], [2.504, 1.45, -10.29], [2.482, 7.186, -9.868], [-0.02, 11.482, -9.803], [0.006, 2.9, -9.777], [-0.772, 7.07, -9.011], [1.735, 8.742, -8.979], [1.726, 11.421, -8.986], [1.503, 5.784, -8.978], [-1.006, 10.074, -8.955], [-0.767, 4.443, -8.953], [1.755, 0.098, -8.968], [4.008, 1.448, -8.954], [1.74, 2.753, -8.931], [-0.004, 8.621, -8.157], [2.484, 4.344, -8.143], [-2.483, 12.95, -8.129], [-0.003, 5.756, -7.561], [2.489, 10.067, -7.54], [2.5, 1.45, -7.503], [0.752, 9.947, -6.742], [-1.514, 8.628, -6.732], [0.744, 7.326, -6.735], [3.249, 5.636, -6.731], [0.981, 4.322, -6.731], [-1.74, 11.638, -6.725], [0.755, 1.312, -6.726], [0.982, 12.954, -6.713], [3.253, 3.013, -6.707], [2.484, 7.196, -5.903], [-0.002, 11.508, -5.898], [0.004, 2.887, -5.892], [2.495, 4.322, -5.304], [-0.006, 8.629, -5.31], [4.983, -0.001, -5.295], [-0.756, 4.192, -4.483], [1.734, 5.887, -4.489], [-0.981, 7.193, -4.486], [1.732, 8.507, -4.492], [-0.758, 10.2, -4.491], [1.511, 11.509, -4.485], [-0.756, 12.821, -4.485], [4.229, 1.567, -4.482], [1.514, 2.877, -4.49], [0.0, 5.755, -3.657], [2.492, 10.072, -3.657], [2.492, 1.439, -3.657], [2.492, 7.194, -3.064], [0.0, 11.511, -3.064], [0.0, 2.878, -3.064], [3.249, 8.761, -2.24], [0.757, 7.066, -2.24], [3.471, 5.755, -2.24], [3.249, 0.128, -2.24], [-1.736, 11.382, -2.24], [0.979, 10.072, -2.24], [0.757, 4.445, -2.24], [3.249, 2.75, -2.24], [0.979, 1.439, -2.24], [0.0, 8.633, -1.417], [0.0, 0.0, -1.417], [2.492, 4.316, -1.417], [0.0, 5.755, -0.823], [2.492, 10.072, -0.823], [2.492, 1.439, -0.823], [1.736, 5.627, 0.0], [-0.757, 7.322, 0.0], [1.513, 8.633, 0.0], [-0.757, 9.944, 0.0], [1.736, 11.639, 0.0], [-0.979, 12.95, 0.0], [4.228, 1.311, 0.0], [1.736, 3.006, 0.0], [4.005, 4.316, 0.0], [2.492, 7.194, 0.823], [0.0, 11.511, 0.823], [0.0, 2.878, 0.823], [0.0, 8.633, 1.417], [2.492, 12.95, 1.417], [2.492, 4.316, 1.417], [0.757, 10.2, 2.24], [3.249, 8.505, 2.24], [0.979, 7.194, 2.24], [0.757, 1.567, 2.24], [0.757, 12.821, 2.24], [-1.513, 11.511, 2.24], [3.249, 5.884, 2.24], [0.757, 4.188, 2.24], [3.471, 2.878, 2.24], [2.492, 10.072, 3.064], [2.492, 1.439, 3.064], [0.0, 5.755, 3.064], [2.492, 7.194, 3.657], [0.0, 11.511, 3.657], [0.0, 2.878, 3.657], [-0.757, 7.063, 4.478], [1.734, 8.76, 4.478], [-0.978, 10.07, 4.473], [1.736, 11.378, 4.477], [1.735, 0.129, 4.472], [4.01, 1.437, 4.475], [1.736, 2.749, 4.471], [-0.756, 4.447, 4.473], [1.514, 5.754, 4.477], [-0.003, 8.634, 5.303], [2.496, 12.945, 5.308], [2.492, 4.312, 5.294], [2.492, 10.075, 5.906], [2.498, 1.431, 5.899], [0.001, 5.752, 5.898], [3.251, 3.013, 6.697], [-1.725, 11.639, 6.705], [3.483, -0.005, 6.709], [0.752, 7.323, 6.718], [-1.51, 8.632, 6.713], [0.977, 4.304, 6.713], [0.765, 1.308, 6.715], [3.247, 5.628, 6.718], [0.749, 9.941, 6.725], [2.49, 7.204, 7.518], [-0.003, 2.86, 7.521], [0.002, 11.521, 7.539], [2.496, 4.299, 8.12], [0.006, 8.65, 8.149], [0.006, -0.002, 8.16], [1.555, 11.479, 8.942], [4.204, 1.579, 8.934], [1.714, 5.862, 8.947], [-0.74, 4.192, 8.945], [-0.971, 7.186, 8.955], [-0.74, 12.821, 8.947], [1.75, 8.502, 8.975], [-0.795, 10.172, 8.995], [1.568, 2.88, 8.991], [-0.011, 5.746, 9.794], [2.499, 10.073, 9.954], [2.508, 1.403, 9.96], [2.471, 7.159, 10.294], [0.033, 2.868, 10.284], [0.042, 11.529, 10.306], [0.96, 10.105, 11.135], [3.393, 5.711, 11.139], [3.316, 0.07, 11.14], [0.958, 1.487, 11.137], [0.77, 7.062, 11.202], [0.698, 4.426, 11.259], [3.217, 8.624, 11.298], [3.385, 2.756, 11.306], [-1.602, 11.399, 11.3], [0.058, 8.678, 11.829], [2.429, 4.268, 11.909], [0.033, 0.07, 11.931], [-0.212, 5.763, 12.625], [3.732, 2.06, 13.16], [2.662, 8.544, 13.297], [-1.31, 11.067, 13.301], [2.46, 0.135, 14.241], [-0.01, 8.898, 14.362], [1.35, 10.946, 14.324], [1.177, 2.385, 14.322], [2.701, 4.433, 14.375], [-0.008, 0.212, 14.349], [1.358, 6.659, 14.42], [-1.171, 6.675, 14.625], [0.027, 4.669, 15.397], [3.918, 2.176, 15.744], [2.687, 8.515, 15.896], [-1.507, 11.143, 15.882], [1.131, 0.86, 16.538], [-0.004, 7.431, 16.583], [2.876, 5.89, 16.739], [1.374, 12.606, 16.536], [1.897, 3.47, 16.668], [0.759, 10.018, 16.698], [0.723, 5.427, 18.045], [-0.436, 11.948, 18.123], [0.033, 2.882, 18.222], [-1.196, 9.42, 18.23], [2.811, 1.595, 18.248], [1.591, 8.047, 18.325], [-1.104, 6.86, 19.146], [0.08, 0.356, 19.051], [2.845, 4.26, 19.033], [1.559, 10.7, 19.146], [0.043, 4.558, 20.39], [-1.21, 11.044, 20.408], [1.454, 2.298, 20.387], [0.212, 8.754, 20.458], [3.941, 2.287, 20.413], [2.711, 8.753, 20.431], [1.627, 6.468, 20.456], [2.861, 0.02, 20.434], [-1.165, 6.778, 21.794], [0.083, 0.329, 21.719], [2.792, 4.188, 21.741], [1.559, 10.651, 21.778], [0.079, 3.015, 22.543], [-1.165, 9.47, 22.57], [1.648, 8.104, 22.624], [2.877, 1.658, 22.601], [0.897, 5.581, 22.795], [-0.309, 12.093, 22.774], [-0.254, 7.505, 24.154], [0.931, 1.093, 24.054], [3.89, 4.918, 24.229], [2.577, 11.561, 24.124], [1.698, 3.646, 24.327], [0.56, 10.096, 24.237]]}}, {"contact_face": "(110)", "contact_strains_percent": [2.6, -1.5], "area_angstrom2": 64.5, "formula": "Co6Ga66O99Zn65", "electron_barrier_eV": 1.2, "hole_barrier_eV": 3.43, "interface_energy_J_per_m2": 1.01, "rough_electron_barriers_at_the_semiconductors_upper_and_lower_faces_from_the_field_in_its_middle_eV": [1.36, 1.03], "k_mesh": [6, 2, 1], "largest_force_eV_per_angstrom": 0.08, "relaxation_settled": true, "thickest_mixed_layer_angstrom": 0.0, "contact_atoms": 71, "contact_atoms_over_3.6_angstrom_from_the_semiconductors": 49, "structure_from_the_learned_potential": {"lattice_angstrom": [[4.984, 0.0, 0.0], [-2.492, 12.95, 0.0], [-2.998, 3.638, 40.953]], "species": ["Zn", "Zn", "Zn", "Zn", "Zn", "Zn", "Co", "Zn", "Zn", "Co", "Zn", "Zn", "Zn", "Zn", "Zn", "Ga", "Ga", "Ga", "O", "O", "O", "O", "O", "O", "O", "O", "O", "Ga", "Ga", "Ga", "Ga", "Ga", "Ga", "O", "O", "O", "O", "O", "O", "O", "O", "O", "Ga", "Ga", "Ga", "Ga", "Ga", "Ga", "O", "O", "O", "O", "O", "O", "O", "O", "O", "Ga", "Ga", "Ga", "Ga", "Ga", "Ga", "O", "O", "O", "O", "O", "O", "O", "O", "O", "Ga", "Ga", "Ga", "Ga", "Ga", "Ga", "O", "O", "O", "O", "O", "O", "O", "O", "O", "Ga", "Ga", "Ga", "Ga", "Ga", "Ga", "O", "O", "O", "O", "O", "O", "O", "O", "O", "Ga", "Ga", "Ga", "Ga", "Ga", "Ga", "O", "O", "O", "O", "O", "O", "O", "O", "O", "Ga", "Ga", "Ga", "Ga", "Ga", "Ga", "O", "O", "O", "O", "O", "O", "O", "O", "O", "Ga", "Ga", "Ga", "Ga", "Ga", "Ga", "O", "O", "O", "O", "O", "O", "O", "O", "O", "Ga", "Ga", "Ga", "Ga", "Ga", "Ga", "O", "O", "O", "O", "O", "O", "O", "O", "O", "Ga", "Ga", "Ga", "Ga", "Ga", "Ga", "O", "O", "O", "O", "O", "O", "O", "O", "O", "Ga", "Ga", "Ga", "Zn", "Zn", "Zn", "Zn", "Zn", "Zn", "Zn", "Zn", "Zn", "Co", "Zn", "Co", "Zn", "Zn", "Zn", "Zn", "Zn", "Zn", "Zn", "Zn", "Zn", "Zn", "Zn", "Zn", "Zn", "Zn", "Zn", "Zn", "Zn", "Zn", "Zn", "Zn", "Zn", "Zn", "Co", "Co", "Zn", "Zn", "Zn", "Zn", "Zn", "Zn", "Zn", "Zn", "Zn", "Zn", "Zn", "Zn", "Zn", "Zn", "Zn", "Zn", "Zn", "Zn", "Zn", "Zn"], "cartesian_positions_angstrom": [[2.814, 9.639, -15.667], [4.152, 3.136, -15.454], [-0.999, 12.19, -15.434], [0.212, 5.656, -15.361], [1.462, 7.738, -14.553], [1.692, 11.862, -14.506], [-0.997, 7.714, -14.496], [0.04, 9.913, -14.468], [1.537, 3.406, -14.367], [0.262, 1.142, -14.371], [2.931, 5.412, -14.352], [2.773, 1.151, -14.138], [-0.079, 2.77, -12.602], [-0.001, 11.532, -12.612], [2.642, 7.167, -12.525], [0.009, 0.102, -12.089], [-0.046, 8.556, -12.089], [2.434, 4.313, -11.936], [-1.592, 11.513, -11.385], [0.758, 12.869, -11.288], [0.962, 7.151, -11.304], [3.39, 2.842, -11.278], [0.756, 10.122, -11.296], [0.686, 4.208, -11.277], [3.27, 8.536, -11.174], [3.257, 5.826, -11.159], [0.756, 1.546, -11.106], [2.472, 10.092, -10.419], [0.009, 5.755, -10.356], [2.49, 1.422, -10.336], [-0.005, 11.499, -9.826], [0.008, 2.866, -9.772], [2.493, 7.207, -9.766], [1.733, 11.388, -9.044], [-0.99, 10.086, -9.019], [1.736, 0.096, -8.995], [1.718, 8.767, -8.993], [1.513, 5.756, -8.988], [3.99, 1.438, -8.971], [-0.751, 4.426, -8.976], [-0.75, 7.064, -8.98], [1.742, 2.76, -8.963], [-2.492, 12.94, -8.148], [-0.01, 8.644, -8.147], [2.5, 4.319, -8.121], [2.485, 10.069, -7.559], [2.496, 1.442, -7.517], [0.005, 5.759, -7.524], [-1.743, 11.635, -6.758], [0.748, 9.953, -6.76], [-1.514, 8.633, -6.757], [0.979, 12.937, -6.748], [0.753, 1.308, -6.747], [3.248, 5.633, -6.741], [0.764, 7.33, -6.74], [0.984, 4.317, -6.731], [3.256, 3.008, -6.726], [2.494, 7.199, -5.895], [-0.008, 11.508, -5.902], [0.004, 2.877, -5.893], [2.494, 4.318, -5.289], [0.002, 8.633, -5.305], [4.979, -0.004, -5.302], [-0.752, 4.191, -4.493], [1.734, 5.887, -4.494], [-0.977, 7.193, -4.501], [1.739, 8.51, -4.502], [-0.76, 10.2, -4.504], [1.512, 11.504, -4.5], [-0.756, 12.822, -4.504], [4.224, 1.566, -4.499], [1.513, 2.873, -4.496], [0.0, 5.755, -3.657], [2.492, 10.072, -3.657], [2.492, 1.439, -3.657], [2.492, 7.194, -3.064], [0.0, 11.511, -3.064], [0.0, 2.878, -3.064], [3.249, 8.761, -2.24], [0.757, 7.066, -2.24], [3.471, 5.755, -2.24], [3.249, 0.128, -2.24], [-1.736, 11.382, -2.24], [0.979, 10.072, -2.24], [0.757, 4.445, -2.24], [3.249, 2.75, -2.24], [0.979, 1.439, -2.24], [0.0, 8.633, -1.417], [0.0, 0.0, -1.417], [2.492, 4.316, -1.417], [0.0, 5.755, -0.823], [2.492, 10.072, -0.823], [2.492, 1.439, -0.823], [1.736, 5.627, 0.0], [-0.757, 7.322, 0.0], [1.513, 8.633, 0.0], [-0.757, 9.944, 0.0], [1.736, 11.639, 0.0], [-0.979, 12.95, 0.0], [4.228, 1.311, 0.0], [1.736, 3.006, 0.0], [4.005, 4.316, 0.0], [2.492, 7.194, 0.823], [0.0, 11.511, 0.823], [0.0, 2.878, 0.823], [0.0, 8.633, 1.417], [2.492, 12.95, 1.417], [2.492, 4.316, 1.417], [0.757, 10.2, 2.24], [3.249, 8.505, 2.24], [0.979, 7.194, 2.24], [0.757, 1.567, 2.24], [0.757, 12.821, 2.24], [-1.513, 11.511, 2.24], [3.249, 5.884, 2.24], [0.757, 4.188, 2.24], [3.471, 2.878, 2.24], [2.492, 10.072, 3.064], [2.492, 1.439, 3.064], [0.0, 5.755, 3.064], [2.492, 7.194, 3.657], [0.0, 11.511, 3.657], [0.0, 2.878, 3.657], [-0.758, 7.063, 4.497], [1.738, 8.761, 4.494], [-0.975, 10.075, 4.494], [1.733, 11.381, 4.49], [1.739, 0.131, 4.493], [4.007, 1.442, 4.498], [1.733, 2.748, 4.497], [-0.753, 4.443, 4.502], [1.514, 5.758, 4.495], [0.002, 8.632, 5.304], [2.492, 12.946, 5.29], [2.491, 4.319, 5.297], [2.496, 10.068, 5.896], [2.492, 1.438, 5.898], [0.0, 5.764, 5.905], [-1.738, 11.645, 6.72], [0.769, 7.324, 6.734], [-1.498, 8.639, 6.731], [0.982, 4.325, 6.742], [3.244, 3.009, 6.742], [0.975, 12.943, 6.738], [0.77, 9.944, 6.745], [0.758, 1.312, 6.744], [3.246, 5.629, 6.754], [-0.001, 2.887, 7.512], [-0.008, 11.498, 7.522], [2.501, 7.214, 7.537], [2.492, 12.931, 8.122], [2.497, 4.335, 8.144], [0.013, 8.642, 8.158], [-0.929, 7.178, 8.97], [-0.775, 10.216, 8.968], [4.206, 1.548, 8.975], [-0.748, 12.818, 8.975], [1.529, 2.874, 8.991], [1.754, 8.506, 8.984], [-0.745, 4.188, 9.009], [1.711, 5.852, 9.042], [1.578, 11.518, 9.032], [2.479, 1.423, 9.795], [0.01, 5.763, 9.933], [2.511, 10.042, 9.969], [-0.016, 2.841, 10.296], [0.035, 11.5, 10.298], [2.552, 7.229, 10.319], [3.494, 5.819, 11.173], [0.897, 1.407, 11.177], [-1.658, 8.716, 11.194], [0.968, 10.134, 11.188], [3.284, 2.753, 11.264], [3.176, 0.118, 11.293], [0.739, 4.3, 11.332], [0.921, 7.089, 11.349], [-1.595, 11.4, 11.344], [2.567, 4.383, 11.776], [2.42, 12.911, 11.892], [0.057, 8.695, 11.935], [2.295, 1.452, 12.656], [-1.23, 10.677, 13.134], [0.181, 4.143, 13.261], [1.26, 6.723, 13.289], [2.474, 8.818, 14.296], [-1.11, 6.658, 14.316], [2.522, 4.602, 14.381], [0.257, 0.158, 14.377], [1.224, 11.092, 14.378], [0.008, 8.884, 14.391], [3.839, 2.352, 14.497], [1.343, 2.41, 14.672], [2.48, 0.417, 15.645], [-1.028, 10.866, 15.71], [0.289, 4.388, 15.834], [1.124, 6.988, 15.842], [0.218, 1.632, 16.673], [-1.119, 8.221, 16.561], [1.099, 9.508, 16.641], [2.411, 3.0, 16.753], [1.887, 12.041, 16.75], [3.127, 5.573, 16.735], [-1.926, 10.116, 18.148], [-0.659, 3.629, 18.207], [-1.189, 12.645, 18.32], [0.067, 6.187, 18.279], [3.516, 1.016, 18.364], [2.279, 7.516, 18.343], [0.012, 8.724, 19.146], [1.279, 2.24, 19.166], [1.018, 11.343, 19.176], [2.278, 4.881, 19.189], [-1.183, 11.008, 20.485], [0.068, 4.556, 20.49], [2.396, 0.339, 20.5], [1.144, 6.826, 20.502], [4.885, 0.339, 20.523], [3.637, 6.821, 20.511], [2.226, 9.093, 20.542], [3.495, 2.622, 20.557], [0.03, 8.76, 21.865], [1.271, 2.317, 21.806], [1.033, 11.38, 21.856], [2.266, 4.915, 21.895], [-1.195, 12.603, 22.657], [0.023, 6.133, 22.687], [2.225, 7.455, 22.735], [3.44, 1.017, 22.704], [2.946, 9.998, 22.875], [4.219, 3.555, 22.887], [-0.84, 8.068, 24.271], [0.41, 1.632, 24.164], [-0.03, 10.58, 24.318], [1.138, 4.252, 24.406], [2.043, 12.012, 24.313], [3.358, 5.483, 24.453]]}, "structure_relaxed_in_r2scan": {"lattice_angstrom": [[4.984, 0.0, 0.0], [-2.492, 12.95, 0.0], [-3.013, 3.59, 40.898]], "species": ["Zn", "Zn", "Zn", "Zn", "Zn", "Zn", "Co", "Zn", "Zn", "Co", "Zn", "Zn", "Zn", "Zn", "Zn", "Ga", "Ga", "Ga", "O", "O", "O", "O", "O", "O", "O", "O", "O", "Ga", "Ga", "Ga", "Ga", "Ga", "Ga", "O", "O", "O", "O", "O", "O", "O", "O", "O", "Ga", "Ga", "Ga", "Ga", "Ga", "Ga", "O", "O", "O", "O", "O", "O", "O", "O", "O", "Ga", "Ga", "Ga", "Ga", "Ga", "Ga", "O", "O", "O", "O", "O", "O", "O", "O", "O", "Ga", "Ga", "Ga", "Ga", "Ga", "Ga", "O", "O", "O", "O", "O", "O", "O", "O", "O", "Ga", "Ga", "Ga", "Ga", "Ga", "Ga", "O", "O", "O", "O", "O", "O", "O", "O", "O", "Ga", "Ga", "Ga", "Ga", "Ga", "Ga", "O", "O", "O", "O", "O", "O", "O", "O", "O", "Ga", "Ga", "Ga", "Ga", "Ga", "Ga", "O", "O", "O", "O", "O", "O", "O", "O", "O", "Ga", "Ga", "Ga", "Ga", "Ga", "Ga", "O", "O", "O", "O", "O", "O", "O", "O", "O", "Ga", "Ga", "Ga", "Ga", "Ga", "Ga", "O", "O", "O", "O", "O", "O", "O", "O", "O", "Ga", "Ga", "Ga", "Ga", "Ga", "Ga", "O", "O", "O", "O", "O", "O", "O", "O", "O", "Ga", "Ga", "Ga", "Zn", "Zn", "Zn", "Zn", "Zn", "Zn", "Zn", "Zn", "Zn", "Co", "Zn", "Co", "Zn", "Zn", "Zn", "Zn", "Zn", "Zn", "Zn", "Zn", "Zn", "Zn", "Zn", "Zn", "Zn", "Zn", "Zn", "Zn", "Zn", "Zn", "Zn", "Zn", "Zn", "Zn", "Co", "Co", "Zn", "Zn", "Zn", "Zn", "Zn", "Zn", "Zn", "Zn", "Zn", "Zn", "Zn", "Zn", "Zn", "Zn", "Zn", "Zn", "Zn", "Zn", "Zn", "Zn"], "cartesian_positions_angstrom": [[2.815, 9.651, -15.653], [4.153, 3.138, -15.455], [-1.019, 12.194, -15.489], [0.218, 5.678, -15.372], [1.479, 7.748, -14.544], [1.687, 11.865, -14.498], [-0.983, 7.727, -14.461], [0.05, 9.921, -14.476], [1.529, 3.396, -14.359], [0.271, 1.126, -14.365], [2.95, 5.424, -14.351], [2.772, 1.144, -14.148], [-0.099, 2.741, -12.603], [0.029, 11.527, -12.613], [2.654, 7.164, -12.513], [0.025, 0.099, -12.099], [-0.049, 8.548, -12.1], [2.426, 4.311, -11.967], [-1.565, 11.512, -11.343], [0.768, 12.856, -11.248], [0.962, 7.156, -11.25], [3.394, 2.855, -11.235], [0.753, 10.119, -11.248], [0.695, 4.202, -11.23], [3.267, 8.528, -11.138], [3.247, 5.82, -11.123], [0.755, 1.542, -11.078], [2.476, 10.092, -10.416], [0.003, 5.753, -10.35], [2.491, 1.418, -10.335], [-0.002, 11.496, -9.84], [0.007, 2.87, -9.782], [2.485, 7.206, -9.769], [1.732, 11.386, -9.014], [-0.987, 10.092, -8.988], [1.743, 0.092, -8.968], [1.719, 8.762, -8.959], [1.511, 5.757, -8.956], [3.992, 1.44, -8.949], [-0.752, 4.422, -8.945], [-0.758, 7.064, -8.95], [1.737, 2.76, -8.938], [-2.49, 12.941, -8.155], [-0.013, 8.645, -8.15], [2.497, 4.318, -8.124], [2.483, 10.069, -7.563], [2.496, 1.442, -7.524], [0.003, 5.758, -7.527], [-1.746, 11.634, -6.736], [0.75, 9.953, -6.737], [-1.515, 8.638, -6.734], [0.977, 12.941, -6.729], [0.756, 1.307, -6.727], [3.249, 5.629, -6.718], [0.758, 7.325, -6.715], [0.98, 4.32, -6.708], [3.251, 3.006, -6.705], [2.493, 7.199, -5.896], [-0.009, 11.51, -5.903], [0.003, 2.875, -5.894], [2.493, 4.317, -5.294], [0.003, 8.634, -5.31], [4.979, -0.004, -5.309], [-0.756, 4.19, -4.478], [1.736, 5.885, -4.478], [-0.978, 7.196, -4.486], [1.738, 8.509, -4.486], [-0.759, 10.2, -4.49], [1.512, 11.508, -4.484], [-0.759, 12.821, -4.488], [4.227, 1.563, -4.483], [1.512, 2.875, -4.48], [0.0, 5.755, -3.657], [2.492, 10.072, -3.657], [2.492, 1.439, -3.657], [2.492, 7.194, -3.064], [0.0, 11.511, -3.064], [0.0, 2.878, -3.064], [3.249, 8.761, -2.24], [0.757, 7.066, -2.24], [3.471, 5.755, -2.24], [3.249, 0.128, -2.24], [-1.736, 11.382, -2.24], [0.979, 10.072, -2.24], [0.757, 4.445, -2.24], [3.249, 2.75, -2.24], [0.979, 1.439, -2.24], [0.0, 8.633, -1.417], [0.0, 0.0, -1.417], [2.492, 4.316, -1.417], [0.0, 5.755, -0.823], [2.492, 10.072, -0.823], [2.492, 1.439, -0.823], [1.736, 5.627, 0.0], [-0.757, 7.322, 0.0], [1.513, 8.633, 0.0], [-0.757, 9.944, 0.0], [1.736, 11.639, 0.0], [-0.979, 12.95, 0.0], [4.228, 1.311, 0.0], [1.736, 3.006, 0.0], [4.005, 4.316, 0.0], [2.492, 7.194, 0.823], [0.0, 11.511, 0.823], [0.0, 2.878, 0.823], [0.0, 8.633, 1.417], [2.492, 12.95, 1.417], [2.492, 4.316, 1.417], [0.757, 10.2, 2.24], [3.249, 8.505, 2.24], [0.979, 7.194, 2.24], [0.757, 1.567, 2.24], [0.757, 12.821, 2.24], [-1.513, 11.511, 2.24], [3.249, 5.884, 2.24], [0.757, 4.188, 2.24], [3.471, 2.878, 2.24], [2.492, 10.072, 3.064], [2.492, 1.439, 3.064], [0.0, 5.755, 3.064], [2.492, 7.194, 3.657], [0.0, 11.511, 3.657], [0.0, 2.878, 3.657], [-0.757, 7.065, 4.481], [1.737, 8.763, 4.478], [-0.975, 10.073, 4.48], [1.735, 11.385, 4.475], [1.738, 0.132, 4.478], [4.006, 1.44, 4.482], [1.735, 2.751, 4.481], [-0.757, 4.444, 4.484], [1.515, 5.755, 4.478], [0.003, 8.632, 5.312], [2.493, 12.948, 5.297], [2.491, 4.32, 5.306], [2.497, 10.072, 5.901], [2.492, 1.441, 5.9], [-0.0, 5.765, 5.908], [-1.735, 11.65, 6.705], [0.768, 7.327, 6.713], [-1.502, 8.639, 6.714], [0.98, 4.324, 6.72], [3.246, 3.01, 6.724], [0.976, 12.946, 6.72], [0.766, 9.95, 6.724], [0.755, 1.318, 6.725], [3.243, 5.632, 6.733], [-0.001, 2.893, 7.522], [-0.004, 11.503, 7.528], [2.497, 7.214, 7.539], [2.494, 12.94, 8.127], [2.497, 4.34, 8.152], [0.007, 8.646, 8.166], [-0.935, 7.176, 8.942], [-0.78, 10.224, 8.943], [4.205, 1.555, 8.955], [-0.747, 12.831, 8.955], [1.525, 2.879, 8.964], [1.751, 8.512, 8.955], [-0.746, 4.194, 8.982], [1.702, 5.863, 9.003], [1.572, 11.525, 9.005], [2.479, 1.436, 9.803], [0.009, 5.769, 9.946], [2.509, 10.047, 9.972], [-0.022, 2.855, 10.3], [0.032, 11.512, 10.295], [2.54, 7.228, 10.309], [3.464, 5.803, 11.133], [0.901, 1.413, 11.144], [-1.662, 8.712, 11.148], [0.956, 10.127, 11.144], [3.266, 2.769, 11.221], [3.186, 0.126, 11.264], [0.728, 4.325, 11.302], [0.902, 7.094, 11.312], [-1.6, 11.404, 11.324], [2.553, 4.387, 11.823], [2.424, 12.922, 11.916], [0.036, 8.71, 11.947], [2.273, 1.474, 12.65], [-1.223, 10.706, 13.176], [0.191, 4.2, 13.3], [1.239, 6.754, 13.301], [2.497, 8.813, 14.281], [-1.083, 6.658, 14.367], [2.533, 4.618, 14.365], [0.283, 0.165, 14.374], [1.235, 11.069, 14.385], [0.025, 8.887, 14.377], [3.858, 2.372, 14.469], [1.358, 2.426, 14.659], [2.515, 0.439, 15.618], [-0.997, 10.893, 15.742], [0.336, 4.405, 15.873], [1.156, 7.018, 15.863], [0.227, 1.628, 16.646], [-1.109, 8.231, 16.546], [1.109, 9.515, 16.649], [2.432, 2.979, 16.745], [1.882, 12.035, 16.735], [3.124, 5.554, 16.714], [-1.913, 10.109, 18.136], [-0.642, 3.616, 18.182], [-1.179, 12.631, 18.272], [0.072, 6.172, 18.244], [3.526, 0.998, 18.338], [2.288, 7.499, 18.323], [0.006, 8.701, 19.128], [1.265, 2.218, 19.159], [1.011, 11.306, 19.143], [2.27, 4.85, 19.131], [-1.181, 10.99, 20.464], [0.074, 4.532, 20.452], [2.396, 0.314, 20.456], [1.144, 6.799, 20.474], [4.886, 0.313, 20.491], [3.639, 6.793, 20.472], [2.224, 9.071, 20.508], [3.489, 2.598, 20.516], [0.036, 8.746, 21.844], [1.273, 2.298, 21.787], [1.038, 11.362, 21.819], [2.268, 4.886, 21.828], [-1.201, 12.574, 22.62], [0.022, 6.108, 22.648], [2.224, 7.421, 22.697], [3.432, 0.98, 22.662], [2.928, 9.962, 22.847], [4.205, 3.527, 22.833], [-0.852, 8.034, 24.242], [0.403, 1.6, 24.107], [-0.031, 10.558, 24.262], [1.112, 4.212, 24.354], [2.036, 11.975, 24.276], [3.337, 5.445, 24.397]]}}], "run_times": ["structure search with the learned potential PET-MAD, 2 runs (236 to 237 atoms): 1,434 to 1,462 s each on 16 vCPUs (AMD EPYC).", "r²SCAN relaxation in our DFT code, 2 runs (236 to 237 atoms): 605 to 1,645 s each on 16 vCPUs (AMD EPYC).", "r²SCAN single point in our DFT code (237 atoms): 390 s on 60 vCPUs (AMD EPYC).", "r²SCAN single point in our DFT code (236 atoms): 242 s on 60 vCPUs (AMD EPYC)."]}